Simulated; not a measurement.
{"reaction": "SnH2(CO) → SnH2 + CO", "what": "Loss of CO from carbonyldihydridotin as a neutral molecule, in the gas", "ligands": {"CO": "carbonyl"}, "about": "Each species is calculated as one uncharged molecule in vacuum, in its lowest form found, whatever its form in a real solid, liquid or vapour. Molecules are chosen to fill series, and some have never been made.", "series": ["Loss of CO from MH2(CO) as a neutral molecule, in the gas", "Loss of L from SnH2L as a neutral molecule, in the gas"], "method": {"program": "The DFT code, in Gaussian basis sets, with all electrons and scalar relativity (X2C).", "structures": "Shapes, conformers and spins were searched with the learned potential OrbMol-v2. The lowest few of each spin were then relaxed in PBE0-D3(BJ), which also gave the harmonic vibrations. That used x2c-TZVPPall on C and H, and the energies' basis on other atoms.", "energies": "Single points on those structures, each with a search for lower electronic states, in x2c-TZVPPall (quadruple zeta from K on) with added diffuse functions, and with no counterpoise correction. Open shells are unrestricted, and so is a singlet where that lowers it. Each species has the spin that is lowest in ωB97M-V, which is the main method. ωB97M(2) is a double hybrid.", "CCSD(T)": "On restricted Hartree–Fock orbitals, in x2c-TZVPPall, plus MP2's change on going to x2c-QZVPPall with added diffuse functions. Hf to Hg instead have cc-pwCVTZ-PP and cc-pwCVQZ-PP, with core potentials. The valence is correlated, with any shells just under it, and the rest is frozen. It isn't extrapolated to a complete basis.", "thermal_terms": "An ideal gas at 1 bar, of rigid rotors with PBE0-D3(BJ)'s unscaled harmonic vibrations. The entropy of modes under about 100 cm⁻¹ is damped by Grimme's formula. Only one conformer counts, so entropies and free energies of floppy molecules are rough. All the methods share these terms, and the spin–orbit shift.", "charges_and_bond_orders": "Intrinsic charges and spin populations come from the DFT code's own form of intrinsic atomic orbitals, and bond orders are Wiberg–Mayer indices in similar orbitals.", "spin_orbit_coupling": "Its shift is that of self-consistent two-component PBE0, in a triple-zeta basis with spin–orbit core potentials on heavy atoms. A light degenerate radical has its first-order lowering instead, and a free F, Cl or Br atom has its hydride's shift plus that lowering (an atom's from the DFT code's built-in PBE atom)."}, "check_against_measurements": "This reaction counts as unchecked, as the check had too few cases like it. On 25 measured binding enthalpies of neutral ligands (mostly CO on transition metals, and amines and ethers on group 13), ωB97M-V is off by a mean of 13 kJ/mol (12%), and misses the marks that were set beforehand.", "check_of_the_search": "Of 139 random reactions that were searched again, with 2.5 times the effort and other random starts, 0 of 263 species and 2 of 32 saddles came out over 4 kJ/mol lower. The largest fall in a barrier was 41 kJ/mol (13%). The reaction enthalpies moved by a mean of 0.1 kJ/mol (0.04%). That leaves out 1 whose repeat hadn't ended.", "products_less_reactants": {"enthalpy_at_298_K_kJ_per_mol": {"ωB97M-V": 38.5, "PBE0-D3(BJ)": 56.9, "r²SCAN-D4": 66.1, "ωB97M(2)": 42.2, "CCSD(T)": 36.9}, "agreement": "The 5 values agree on its sign. They span 29 kJ/mol, or 76% of ωB97M-V's.", "its_parts_kJ_per_mol": {"ωB97M-V electronic energy": 45.8, "spin–orbit shift": -1.0, "PBE0-D3(BJ) zero-point energy": -9.4, "heating to 298 K": 3.1}, "PBE0-D3(BJ)_entropy_at_298_K_J_per_mol_K": 122, "ωB97M-V_Gibbs_energy_at_1_bar_kJ_per_mol": {"298 K": 2, "500 K": -22, "700 K": -46}, "D3(BJ)_dispersion's_part_of_PBE0's_value_kJ_per_mol": 4.1}, "the_broken_bond_in_PBE0-D3(BJ)": {"ligand": "CO", "distances_Å": {"Sn–C": 2.317}, "bond_order": 0.72, "relaxed_force_constant_N_per_m": 68, "ligand's_intrinsic_charge_e": 0.12, "ligand's_Bader_charge_e": -0.07, "electronic_energy_to_part_the_unrelaxed_fragments_kJ_per_mol": 64, "their_relaxation_afterwards_kJ_per_mol": {"the rest": 0, "the ligand": 0}}, "ceilings_on_the_rate": {"method": "A rough ceiling, as no path was searched: the equilibrium constant, times the rate at which the two products would rejoin if every collision of hard spheres 5 Å across did so, and at most kT/h. A barrier to rejoining, a change of spin or the need to line up makes the real rate lower, perhaps by powers of ten. It's the forward rate alone, in the high-pressure limit, so a small molecule at a reactor's pressure can be far slower, and a surface far faster. The rates aren't checked against measurements, and an error of 10 kJ/mol changes one 8-fold at 300 °C. The methods share their entropies, whose error can be tenfold too, and isn't in the spread.", "200 °C": {"log10_of_the_rate_per_s": {"ωB97M-V": 12.0, "PBE0-D3(BJ)": 10.0, "r²SCAN-D4": 8.9, "ωB97M(2)": 11.6, "CCSD(T)": 12.2}, "spread_across_methods_in_powers_of_ten": 3.2, "in_ωB97M-V": {"set_by": "the products' parting", "ΔH_kJ_per_mol": 37, "log10_of_the_prefactor_of_exp(−ΔH/RT)_per_s": 16.1}}, "300 °C": {"log10_of_the_rate_per_s": {"ωB97M-V": 12.7, "PBE0-D3(BJ)": 11.0, "r²SCAN-D4": 10.2, "ωB97M(2)": 12.3, "CCSD(T)": 12.8}, "spread_across_methods_in_powers_of_ten": 2.7, "in_ωB97M-V": {"set_by": "the products' parting", "ΔH_kJ_per_mol": 36, "log10_of_the_prefactor_of_exp(−ΔH/RT)_per_s": 16.0}}, "400 °C": {"log10_of_the_rate_per_s": {"ωB97M-V": 13.1, "PBE0-D3(BJ)": 11.7, "r²SCAN-D4": 11.0, "ωB97M(2)": 12.8, "CCSD(T)": 13.1}, "spread_across_methods_in_powers_of_ten": 2.2, "at the cap that kT/h sets": ["CCSD(T)"], "in_ωB97M-V": {"set_by": "the products' parting", "ΔH_kJ_per_mol": 35, "log10_of_the_prefactor_of_exp(−ΔH/RT)_per_s": 15.9}}}, "species": [{"species": "SnH2(CO)", "name": "carbonyldihydridotin", "formula": "CH2OSn", "spin": "singlet", "starts_relaxed": {"by the learned potential": 32, "by DFT, until clearly higher": 4}, "in_PBE0-D3(BJ)": {"bonds_to_the_centre": [{"ligand": "H", "count": 2, "distances_Å": {"Sn–H": 1.771}, "bond_order": 0.91, "relaxed_force_constant_N_per_m": 168, "ligand's_intrinsic_charge_e": -0.15}, {"ligand": "CO", "count": 1, "distances_Å": {"Sn–C": 2.317}, "bond_order": 0.72, "relaxed_force_constant_N_per_m": 68, "ligand's_intrinsic_charge_e": 0.12}], "angles_degrees": {"C–Sn–H": [79, 80], "H–Sn–H": [92]}, "centre's_charge_e": {"intrinsic": 0.17, "Bader": 0.84}, "dipole_moment_D": 0.92, "highest_filled_level_eV": -6.57, "orbital_gap_eV": 4.76, "zero_point_energy_kJ_per_mol": 48.2, "entropy_at_298_K_J_per_mol_K": 306, "strongest_harmonic_infrared_bands_[cm⁻¹,km/mol]": [[170, 5], [566, 97], [748, 60], [1719, 592], [2204, 452]], "atoms_Å": "Sn 0.000 0.000 0.000; H 1.240 -0.902 0.886; H -1.077 0.012 1.406; C -0.877 -2.141 -0.114; O -1.320 -3.164 -0.262"}}, {"species": "SnH2", "name": "tin dihydride", "formula": "H2Sn", "spin": "singlet", "spins_tried": ["singlet", "triplet"], "starts_relaxed": {"by the learned potential": 18, "by DFT, until clearly higher": 6}, "in_PBE0-D3(BJ)": {"bonds_to_the_centre": [{"ligand": "H", "count": 2, "distances_Å": {"Sn–H": 1.774}, "bond_order": 0.97, "relaxed_force_constant_N_per_m": 176, "ligand's_intrinsic_charge_e": -0.16}], "angles_degrees": {"H–Sn–H": [91]}, "centre's_charge_e": {"intrinsic": 0.32, "Bader": 0.84}, "dipole_moment_D": 0.67, "highest_filled_level_eV": -6.62, "orbital_gap_eV": 3.63, "zero_point_energy_kJ_per_mol": 25.4, "entropy_at_298_K_J_per_mol_K": 230, "strongest_harmonic_infrared_bands_[cm⁻¹,km/mol]": [[786, 76], [1730, 846]], "atoms_Å": "Sn 0.000 0.000 0.000; H 1.169 0.105 -1.330; H 1.075 -1.102 0.882"}}, {"species": "CO", "name": "carbon monoxide", "formula": "CO", "smiles": "[C-]#[O+]", "spin": "singlet"}], "run_times": ["search over shapes, conformers and spins, with the learned potential OrbMol-v2, 3 runs (2 to 5 atoms): 11 to 28 s each on 4 vCPUs (AMD EPYC, Intel Xeon).", "PBE0-D3(BJ) relaxations and vibrations, in the DFT code, 3 runs (2 to 5 atoms): 6 to 143 s each on 4 vCPUs (AMD EPYC).", "single points in four functionals, with PBE0's charges and bond orders, in the DFT code, 3 runs (2 to 5 atoms): 9 to 54 s each on 4 vCPUs (AMD EPYC).", "PBE0 single points without and with spin–orbit coupling, in the DFT code, 3 runs (2 to 5 atoms): 3 to 7 s each on 4 vCPUs (AMD EPYC).", "CCSD(T) in a triple-zeta basis, and MP2 in a quadruple-zeta one, in the DFT code (5 atoms): 14 s on 8 vCPUs (AMD EPYC).", "CCSD(T) in a triple-zeta basis, and MP2 in a quadruple-zeta one, in the DFT code, 2 runs (2 to 3 atoms): 3 to 6 s each on 4 vCPUs (AMD EPYC).", "PBE0-D3(BJ) single points of the two unrelaxed fragments, in the DFT code (3 atoms): 10 s on 4 vCPUs (AMD EPYC)."]}